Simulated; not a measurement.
{"formula": "C10H7F3O3", "space_group": "P-1", "property": "orbital make-up of the electronic states", "method": {"name": "r²SCAN+rVV10, with Löwdin's projections of the states", "program": "our DFT code", "known_error": "In our tests on 61 crystals, our DFT code and VASP agreed within 0.05 eV on a centre and 1 point on a share nine times in ten, but another choice of orbitals often changes a share by 10 to 60% of itself, and typically moves a centre by 0.1 eV, or by 0.3 for an early metal's d and 0.7 for a metal's p."}, "notes": ["Our DFT code projects the states on free atoms' orbitals, made orthogonal by Löwdin's method, and our own script averages over energy, so counts and shares are approximate.", "A shell's centre is the mean energy of the middle 80% of its filled states, over all its element's atoms, and its marks are the means around their 10% and 90% points. Its count includes its share of the bonds, so a formally empty shell has one too.", "What a shell has below the lowest energy that is counted, as in the 2s bands of N, O and F, is left out, so its count can be short.", "Energies are from the valence-band top, and states are counted down to −12 eV. A shell may have gaps between its marks, so its centre is a mean and needn't be a level. Weight in a distant band can pull a mark far out, and the centre too.", "The shares of the highest filled and the lowest empty state are means over any states that are degenerate with them. Those within 0.3 eV can differ, since a flatter band nearby can outweigh that state.", "The rest of the states lies in shells that aren't named, such as most elements' outer s, or in no orbital, as between the atoms.", "The remaining notes are on the crystal's structure and ground state.", "In a crystal of molecules, the gap in r²SCAN+rVV10 was typically 35 to 45% narrower than by G₀W₀ in our tests."], "structure": {"cell": {"a": 5.859, "b": 8.455, "c": 10.071, "alpha": 66.24, "beta": 78.2, "gamma": 78.21}, "sites": [["C", "2i", 0.0389, 0.2193, 0.3131], ["C", "2i", 0.0818, 0.2116, 0.8215], ["C", "2i", 0.0701, 0.2056, 0.0648], ["C", "2i", 0.1623, 0.7096, 0.9402], ["C", "2i", 0.1494, 0.7035, 0.1812], ["C", "2i", 0.1901, 0.1669, 0.9436], ["C", "2i", 0.1818, 0.1604, 0.1945], ["C", "2i", 0.2219, 0.773, 0.6859], ["C", "2i", 0.2721, 0.6638, 0.0628], ["C", "2i", 0.3695, 0.681, 0.5855], ["H", "2i", 0.0772, 0.3506, 0.2884], ["H", "2i", 0.0933, 0.1339, 0.4192], ["H", "2i", 0.1744, 0.1804, 0.7288], ["H", "2i", 0.2364, 0.6695, 0.276], ["H", "2i", 0.369, 0.1011, 0.9476], ["H", "2i", 0.4252, 0.9337, 0.675], ["H", "2i", 0.4526, 0.601, 0.0637], ["O", "2i", 0.2778, 0.9399, 0.6384], ["O", "2i", 0.2906, 0.6674, 0.8266], ["O", "2i", 0.3835, 0.0847, 0.2059], ["F", "2i", 0.3152, 0.7663, 0.449], ["F", "2i", 0.331, 0.5154, 0.6297], ["F", "2i", 0.3995, 0.3203, 0.4202]], "relaxed_in": "r²SCAN+rVV10", "starting_structure": "a measured one from the Crystallography Open Database"}, "values": {"filled_shells": {"C 2p": {"electrons_per_atom": 2.5, "centre_eV": -5.12, "lower_mark_eV": -9.8, "upper_mark_eV": -0.9}, "H 1s": {"electrons_per_atom": 0.6, "centre_eV": -5.59, "lower_mark_eV": -9.7, "upper_mark_eV": -2.9}, "O 2p": {"electrons_per_atom": 4.6, "centre_eV": -4.11, "lower_mark_eV": -8.8, "upper_mark_eV": -0.8}, "F 2p": {"electrons_per_atom": 5.2, "centre_eV": -6.13, "lower_mark_eV": -9.7, "upper_mark_eV": -4.4}}, "shares_within_0.3_eV_of_the_valence_band_top_percent": {"C 2p": 75, "O 2p": 24, "the rest": 1}, "shares_within_0.3_eV_of_the_conduction_band_bottom_percent": {"C 2p": 73, "O 2p": 20, "H 1s": 3, "the rest": 4}, "shares_of_the_highest_filled_state_percent": {"C 2p": 76, "O 2p": 23, "the rest": 1}, "shares_of_the_lowest_empty_state_percent": {"C 2p": 74, "O 2p": 19, "H 1s": 4, "the rest": 4}}, "ground_state": {"method": "r²SCAN+rVV10", "program": "our DFT code", "energy_above_hull_meV_per_atom": 261, "magnetic_order": "none"}, "run_times": {"this_property": ["Our DFT code, r²SCAN+rVV10 single point with density of states (46 atoms, 60 k-points, 480-point k-mesh for the density of states): 88 s on 16 vCPUs (AMD EPYC)."]}}